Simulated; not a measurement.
{"formula": "ZrSn2", "space_group": "P6_222", "property": "orbital make-up of the electronic states", "method": {"name": "r²SCAN, with Löwdin's projections of the states", "program": "our DFT code", "known_error": "In our tests on 61 crystals, our DFT code and VASP agreed within 0.05 eV on a centre and 1 point on a share nine times in ten, but another choice of orbitals often changes a share by 10 to 60% of itself, and typically moves a centre by 0.1 eV, or by 0.3 for an early metal's d and 0.7 for a metal's p."}, "notes": ["Our DFT code projects the states on free atoms' orbitals, made orthogonal by Löwdin's method, and our own script averages over energy, so counts and shares are approximate.", "A shell's centre is the mean energy of the middle 80% of its filled states, over all its element's atoms, and its marks are the means around their 10% and 90% points. Its count includes its share of the bonds, so a formally empty shell has one too.", "Energies are from the Fermi level, and states are counted down to −17 eV. A shell may have gaps between its marks, so its centre is a mean and needn't be a level. Weight in a distant band can pull a mark far out, and the centre too.", "Densities of states are of both spins, and are converged to about 5%, except beside narrow peaks and in dips. Those at the Fermi level are averaged over about 0.1 eV, so beside a steep edge they take in its tail.", "The rest of the states lies in shells that aren't named, such as most elements' outer s, or in no orbital, as between the atoms. Most metals' empty p shells aren't projected on, so their neighbours' counts and shares take in part of that weight.", "These states are calculated without spin–orbit coupling, which would split Sn 5p."], "caution": "The crystal's structure or ground state is in some doubt; see the notes after the results.", "structure": {"cell": {"a": 5.547, "c": 7.686}, "sites": [["Zr", "3c", 0.5, 0, 0], ["Sn", "6i", 0.1673, 0.3346, 0]], "relaxed_in": "r²SCAN", "starting_structure": "a calculated one from the Open Quantum Materials Database"}, "values": {"filled_shells": {"Zr 4d": {"electrons_per_atom": 3.2, "centre_eV": -1.65, "lower_mark_eV": -5.7, "upper_mark_eV": -0.4}, "Sn 5s": {"electrons_per_atom": 1.4, "centre_eV": -7.14, "lower_mark_eV": -9.9, "upper_mark_eV": -2.6}, "Sn 5p": {"electrons_per_atom": 2.6, "centre_eV": -2.92, "lower_mark_eV": -7.7, "upper_mark_eV": -0.8}}, "states_at_the_fermi_level_per_eV_per_atom": 0.43, "mean_states_per_eV_per_atom_in_ranges_from_the_fermi_level": {"−1.5 to 0 eV": 0.84, "−0.3 to 0 eV": 0.45, "0 to 0.3 eV": 0.39, "0 to 1.5 eV": 0.37}, "shares_at_the_fermi_level_percent": {"Zr 4d": 64, "Sn 5p": 28, "Sn 5s": 4, "the rest": 3}, "states_at_the_fermi_level_per_eV_per_atom_of_its_element": {"Zr 4d": 0.83, "Sn 5s": 0.027, "Sn 5p": 0.18}}, "ground_state": {"method": "r²SCAN", "program": "our DFT code", "energy_above_hull_meV_per_atom": 7, "magnetic_order": "none"}, "notes_on_the_results": {"notes": ["Within 1.5 eV of the Fermi level the density of states, per eV and atom and averaged over about 0.1 eV, is highest (1.34) at −0.85 eV. It stays above half of that from −1.58 to −0.48 eV, which reaches beyond those 1.5 eV. Within 1.5 eV of the Fermi level it is lowest (0.23) at +0.60 eV.", "The remaining notes are on the crystal's structure and ground state.", "The crystal lies 7 meV per atom above another structure of this formula, one from the Materials Project in space group Fddd."]}, "run_times": {"this_property": ["Our DFT code, r²SCAN single point with density of states (9 atoms, 320 k-points, 1,764-point k-mesh for the density of states): 18 s on 16 vCPUs (AMD EPYC)."]}}